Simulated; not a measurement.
{"formula": "Sn2(SO4)3", "space_group": "P-1", "property": "point defect", "of": {"defect": "Cl on O's site", "site": ["O", "2i", 0.3208, 0.3906, 0.8582]}, "method": {"name": "HSE06 supercell at one k-point, with the atoms held where r²SCAN+rVV10 left them after a search in PBEsol, and corrected for its size", "program": "VASP 6.6.1, with our DFT code for the band gap and the permittivities, and pydefect 0.10.1 for the correction"}, "notes": ["VASP then ran HSE06 on three of the defect's structures and on the perfect cell, with the atoms held. Those are the states that were stable in r²SCAN or might become so, and the hybrid hasn't tested any other charge. The valence-band top is the perfect cell's highest level, moved by r²SCAN's step from its k-point to the true top, and the gap of 4.6 eV is HSE06's by our DFT code. These values leave out spin–orbit coupling, which hardly changes the ground state's gap.", "Only the nearest neighbours are listed, so longer bonds may be left out.", "The remaining notes are on the crystal's structure and ground state.", "The gap in r²SCAN+rVV10 is typically 20 to 30% too narrow, by our tests."], "caution": "Some of these results are doubtful; see the notes after them.", "values": {"host_band_gap_eV": 4.62, "stable_charges": [1, -1], "transition_levels": [{"charges": "+1/-1", "above_valence_band_eV": 2.49, "below_conduction_band_eV": 2.13}]}, "structure": {"cell": {"a": 4.828, "b": 8.041, "c": 12.093, "alpha": 88.97, "beta": 86.57, "gamma": 73.51}, "sites": [["Sn", "1a", 0, 0, 0], ["Sn", "1b", 0, 0, 0.5], ["Sn", "2i", 0.2069, 0.4897, 0.2432], ["S", "2i", 0.1391, 0.8409, 0.7505], ["S", "2i", 0.3719, 0.289, 0.513], ["S", "2i", 0.3667, 0.2824, 0.9563], ["O", "2i", 0.0395, 0.6986, 0.7107], ["O", "2i", 0.0642, 0.0672, 0.157], ["O", "2i", 0.1186, 0.9751, 0.6612], ["O", "2i", 0.1901, 0.3638, 0.6081], ["O", "2i", 0.2048, 0.3621, 0.0552], ["O", "2i", 0.2842, 0.1395, 0.4661], ["O", "2i", 0.2966, 0.114, 0.9317], ["O", "2i", 0.3105, 0.7709, 0.0259], ["O", "2i", 0.3234, 0.7882, 0.4485], ["O", "2i", 0.3208, 0.3906, 0.8582], ["O", "2i", 0.3857, 0.4062, 0.4214], ["O", "2i", 0.4337, 0.7841, 0.7851]], "relaxed_in": "r²SCAN+rVV10", "starting_structure": "a calculated one from the Open Quantum Materials Database"}, "ground_state": {"method": "r²SCAN+rVV10", "program": "our DFT code", "energy_above_hull_meV_per_atom": 5, "magnetic_order": "none"}, "notes_on_the_results": {"notes": ["Charges from +1 to −1 were calculated, in a supercell of 102 atoms whose images lie 10.5 Å apart. There, at one mean-value k-point, away from Γ, VASP relaxed 13 defect structures with PBEsol, and then, with r²SCAN+rVV10, the best at each charge that the defect held. A relaxation stops, often at its first step in the second functional, once it is predicted to gain under 4 meV more in the first or 8 meV in the second, and that gain is counted. One that runs out of steps may have up to 50 meV left. The size correction (after Kumagai and Oba) uses a static permittivity of 7 to 23 by axis. Of three sites it is on the one that is lowest at a charge of +1, by 0.53 and 0.99 eV in PBEsol. Its other charges were started only there, and on another site its levels may differ. Of the twelve sites that O has, only three were calculated.", "As the Fermi level rises through the gap, the defect's charge goes from +1 to −1. (+1/−1) lies 2.49 eV above the valence-band top and 2.13 eV below the conduction-band bottom. It takes more than one electron at once (negative U), and there the charge 0 lies 0.40 eV higher.", "Counting from the valence-band top, the study from r²SCAN+rVV10's energies, in the same gap, has (+1/−1) at 2.37 eV.", "At a charge of +1, it has 1 S at 2.01 Å, where O had 1 S at 1.45 Å, and lies 0.8 Å off the site. At a charge of −1, it has 2 Sn at 2.69 Å, 5 O at 2.76 to 3.24 Å and 1 S at 2.78 Å, where O had 1 S at 1.45 Å, 3 O at 2.40 to 3.06 Å and 1 Sn at 2.80 Å, and lies 1.4 Å off the site.", "At a charge of −1, HSE06 leaves a force of 0.8 eV/Å, net of any in the perfect cell, on an atom, so that state might gain up to some tenths of an eV by relaxing.", "HSE06 often makes so wide a gap too narrow, by a few tenths of an eV or, in the widest, by over 2 eV, so levels may lie further from one edge or both than is given, and one just inside the true gap may be missed."], "on_the_method": {"known_error": "Twenty donors' levels were 0.13 eV from measured ones on average, but the eight deeper than 0.1 eV were 0.3 off and the worst 1.2."}}, "run_times": {"this_property": ["Our DFT code, r²SCAN single point, 2 runs (34 atoms): 9 s (24 k-points) and 26 s (96 k-points) on 16 vCPUs (AMD EPYC).", "Our DFT code, r²SCAN single point with band energies, 4 runs (34 atoms): from 18 s (48 k-points, bands at 4 k-points) to 66 s (24 k-points, bands at 74 k-points) on 16 vCPUs (AMD EPYC), summing to 2.2 min.", "Our DFT code, HSE06 single point with band energies (34 atoms, 16 k-points, bands at 5 k-points): 4.7 min on 16 vCPUs (AMD EPYC).", "Our DFT code, r²SCAN DFPT Γ-point phonons, permittivity and Born charges with their ground state (34 atoms, 24 k-points, further k-points of its own for the field's response): 2.3 min on 16 vCPUs (AMD EPYC).", "pydefect, finite-size charge corrections, 14 runs: 2 to 4 s each on 4 vCPUs, summing to 43 s.", "Its runs, timed or not, include those on the perfect crystal, and the semilocal search for the defect's structures."]}}